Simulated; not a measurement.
{"material": "amorphous Ti₀.₈B₀.₂O₁.₆₃N₀.₁₈ on SiGe", "family": "amorphous insulators on silicon, germanium and other cubic channels", "design": {"channel": "SiGe", "host": "Ti", "guest": "B", "share": 0.2, "nitrogen": 0.1}, "what": "one periodic stack of amorphous Ti₀.₈B₀.₂O₁.₆₃N₀.₁₈ and SiGe(001), with two interfaces", "formula": "Ti36B9Ge44N9O88Si44", "method": "A stack is periodic, with two abrupt interfaces on SiGe(001), and has no native oxide, interlayer, hydrogen or fixed charge. The insulator has just enough extra anions to take the electrons of the faces' cut bonds. The channel is an unstrained, ordered cell of eight atoms, and not a random alloy. The insulator was melted and quenched between the faces by the learned potential PET-MAD, with every mass set to 25 u, under restraints that keep the channel whole, its back bonds free of anions, the anions apart and the film unpolarised. Then r²SCAN relaxed it for up to about eight steps at one k-point, with the channel's inner planes held, and lined up the two sides by the potentials at their atoms. The insulator's edges are medians over 6 cells of the glass alone, which PET-MAD quenched and r²SCAN relaxed. They are from PBE0 with 1/ε∞ of exact exchange, in one snapshot of PET-MAD's zero-point and 300 K vibrations. The channel's edges are HSE06's at r²SCAN's lattice, with the valence edge raised as spin–orbit coupling raises r²SCAN's. The code is our DFT code, but for the channel's lattice and spin–orbit shift and the glass's ε∞, which are VASP's.", "check_against_measurements": {"summary": "This method failed its check, against internal photoemission from one group on 12 channels and photoemission from seven groups on silicon. Between channels, a change in the insulator's conduction edge over the channel's valence edge was 0.68 eV off (root mean square), where 0.5 was allowed and predicting no change gives 0.70. A change of insulator was 0.69 eV off for electrons, against 0.64, and 0.87 for holes, against 0.92. Without silica, both were about twice as far off as predicting no change. Against internal photoemission, the conduction edges of insulators other than silica lay 0.5 eV too low on silicon, on average, and 0.5 eV too high on germanium. Barriers for holes were 0.7 eV too high on average, and Al₂O₃'s and HfO₂'s on silicon 0.9 to 2.3 eV too high. Nine of the alloy channels weren't compared, SiGe among them. The channel's gap, which the barrier for electrons subtracts, is unchecked, as are the density, the permittivity and the bonds.", "properties": {}}, "caveats": ["The potential feels no long-range field, and it sets where the ions near the interface end up, and so the interface's dipole. Melting eight pairs again in r²SCAN moved their mean barriers by up to 0.7 eV, and the standard errors leave that out.", "A stack has a gap if r²SCAN gives it over 0.3 eV at its one k-point. The others are averaged in, and the mean is unsound if they are the majority.", "By our own rule, a cell is partly crystallised if its cations' strongest Bragg peak is over half a perfect crystal's. Glassy ones have 0.15 to 0.4 of it, and some lie between.", "The hybrid's gaps of these glasses can miss those of real films by about 2 eV either way. Silica's is 9.9 eV against a measured 8.9 (Afanas'ev and Stesmans, 2000)."], "this_stack": {"electron_barrier_ev": null, "hole_barrier_ev": null, "r2scan_gap_at_one_k_point_ev": 0.006}, "mean_of_all_stacks": {"electron_barrier_ev": null, "hole_barrier_ev": null, "percent_with_a_gap": 40.0}, "partly_crystallised": false, "strongest_bragg_peak_of_the_cations": 0.3, "mean_atom_of_the_channel_faces": {"bonds_to_insulator_anions": 2.125, "bonds_to_insulator_cations": 0.0, "bonds_along_the_face": 0.0, "share_with_under_four_bonds": 0.0}, "largest_force_left_ev_angstrom": 0.085, "quench_ps": 14.1, "structure_from_learned_potential": {"lattice_angstrom": [[11.106, 0.0, 0.0], [0.0, 11.106, 0.0], [0.0, 0.0, 31.48]], "sites_fractional": [["Si", 0.0041, 0.0565, 0.472], ["Ge", 0.2228, 0.2267, 0.4379], ["Si", 0.9771, 0.4757, 0.4356], ["Ge", 0.2631, 0.7798, 0.4283], ["Si", 0.4745, 0.9768, 0.4364], ["Ge", 0.767, 0.2751, 0.4352], ["Si", 0.5083, 0.511, 0.4388], ["Ge", 0.7364, 0.7058, 0.441], ["Si", 0.1127, 0.3664, 0.3939], ["Ge", 0.3739, 0.1208, 0.3941], ["Si", 0.0999, 0.8908, 0.3975], ["Ge", 0.3774, 0.6219, 0.3932], ["Si", 0.6146, 0.3758, 0.394], ["Ge", 0.8898, 0.1095, 0.405], ["Si", 0.624, 0.8671, 0.4001], ["Ge", 0.8807, 0.618, 0.3919], ["Si", 0.9956, 0.2383, 0.3531], ["Ge", 0.2388, 0.9961, 0.3521], ["Si", 0.0054, 0.7516, 0.3523], ["Ge", 0.2428, 0.4963, 0.3528], ["Si", 0.4992, 0.2467, 0.352], ["Ge", 0.7497, 0.9977, 0.3571], ["Si", 0.5058, 0.7481, 0.3523], ["Ge", 0.7426, 0.4981, 0.3507], ["Si", 0.1223, 0.125, 0.3087], ["Ge", 0.3778, 0.375, 0.3087], ["Si", 0.1223, 0.625, 0.3087], ["Ge", 0.3778, 0.875, 0.3087], ["Si", 0.6223, 0.125, 0.3087], ["Ge", 0.8778, 0.375, 0.3087], ["Si", 0.6223, 0.625, 0.3087], ["Ge", 0.8778, 0.875, 0.3087], ["Si", 0.0027, 0.0, 0.2646], ["Ge", 0.2472, 0.25, 0.2646], ["Si", 0.0027, 0.5, 0.2646], ["Ge", 0.2472, 0.75, 0.2646], ["Si", 0.5027, 0.0, 0.2646], ["Ge", 0.7472, 0.25, 0.2646], ["Si", 0.5027, 0.5, 0.2646], ["Ge", 0.7472, 0.75, 0.2646], ["Si", 0.1223, 0.375, 0.2205], ["Ge", 0.3778, 0.125, 0.2205], ["Si", 0.1223, 0.875, 0.2205], ["Ge", 0.3778, 0.625, 0.2205], ["Si", 0.6223, 0.375, 0.2205], ["Ge", 0.8778, 0.125, 0.2205], ["Si", 0.6223, 0.875, 0.2205], ["Ge", 0.8778, 0.625, 0.2205], ["Si", 0.0027, 0.25, 0.1764], ["Ge", 0.2472, 0.0, 0.1764], ["Si", 0.0027, 0.75, 0.1764], ["Ge", 0.2472, 0.5, 0.1764], ["Si", 0.5027, 0.25, 0.1764], ["Ge", 0.7472, 0.0, 0.1764], ["Si", 0.5027, 0.75, 0.1764], ["Ge", 0.7472, 0.5, 0.1764], ["Si", 0.1223, 0.125, 0.1323], ["Ge", 0.3778, 0.375, 0.1323], ["Si", 0.1223, 0.625, 0.1323], ["Ge", 0.3778, 0.875, 0.1323], ["Si", 0.6223, 0.125, 0.1323], ["Ge", 0.8778, 0.375, 0.1323], ["Si", 0.6223, 0.625, 0.1323], ["Ge", 0.8778, 0.875, 0.1323], ["Si", 0.0022, 0.0015, 0.0886], ["Ge", 0.241, 0.2492, 0.0863], ["Si", 0.9998, 0.504, 0.0854], ["Ge", 0.2482, 0.7428, 0.0881], ["Si", 0.503, 0.0017, 0.0874], ["Ge", 0.749, 0.244, 0.0863], ["Si", 0.506, 0.4989, 0.0883], ["Ge", 0.7444, 0.7465, 0.0863], ["Si", 0.1148, 0.3737, 0.0404], ["Ge", 0.3699, 0.1185, 0.043], ["Si", 0.1119, 0.8622, 0.0467], ["Ge", 0.3875, 0.6246, 0.0444], ["Si", 0.617, 0.3698, 0.043], ["Ge", 0.8988, 0.1392, 0.0417], ["Si", 0.6206, 0.8765, 0.0426], ["Ge", 0.8664, 0.6199, 0.0386], ["Si", 0.9934, 0.3401, 0.9788], ["Ge", 0.2575, 0.9609, 0.0027], ["Si", 0.9699, 0.7721, 0.9987], ["Ge", 0.2734, 0.4831, 0.0011], ["Si", 0.4731, 0.2634, 0.001], ["Ge", 0.7759, 0.9879, 0.0031], ["Si", 0.4779, 0.772, 0.9991], ["Ge", 0.7472, 0.4721, 0.9916], ["Ti", 0.694, 0.4122, 0.8885], ["O", 0.851, 0.3448, 0.989], ["O", 0.3756, 0.3585, 0.9777], ["O", 0.2545, 0.3074, 0.4857], ["O", 0.8677, 0.7827, 0.5615], ["Ti", 0.8435, 0.6331, 0.5448], ["N", 0.4006, 0.8212, 0.8179], ["O", 0.1883, 0.6951, 0.8839], ["B", 0.2744, 0.8439, 0.8038], ["N", 0.6957, 0.4853, 0.9376], ["B", 0.1952, 0.2539, 0.6099], ["O", 0.037, 0.4514, 0.951], ["Ti", 0.4196, 0.5321, 0.8593], ["O", 0.8234, 0.0455, 0.742], ["O", 0.5189, 0.725, 0.7422], ["O", 0.8425, 0.9759, 0.8314], ["O", 0.1666, 0.1244, 0.7331], ["O", 0.7347, 0.6308, 0.7238], ["O", 0.8077, 0.8087, 0.6923], ["O", 0.6032, 0.2536, 0.7168], ["Ti", 0.3459, 0.5603, 0.5963], ["Ti", 0.1146, 0.1167, 0.9253], ["B", 0.9563, 0.1261, 0.5509], ["Ti", 0.6185, 0.1167, 0.9167], ["O", 0.3737, 0.8804, 0.4505], ["O", 0.1175, 0.7593, 0.5432], ["O", 0.5949, 0.9294, 0.7987], ["O", 0.0283, 0.8726, 0.6139], ["O", 0.6458, 0.2838, 0.5742], ["O", 0.5183, 0.4814, 0.7475], ["O", 0.4291, 0.2925, 0.782], ["O", 0.3446, 0.4229, 0.8913], ["O", 0.7411, 0.9854, 0.6304], ["O", 0.4054, 0.0556, 0.7867], ["O", 0.6185, 0.9889, 0.7038], ["Ti", 0.4164, 0.665, 0.6986], ["O", 0.4727, 0.6773, 0.8852], ["O", 0.9505, 0.1515, 0.5085], ["Ti", 0.5889, 0.3185, 0.7673], ["O", 0.026, 0.3512, 0.8611], ["Ti", 0.7811, 0.9664, 0.6864], ["N", 0.1664, 0.856, 0.8267], ["O", 0.3122, 0.2231, 0.6218], ["O", 0.6565, 0.6988, 0.6566], ["O", 0.7691, 0.2439, 0.645], ["O", 0.046, 0.0499, 0.5668], ["B", 0.9526, 0.4548, 0.8657], ["O", 0.3753, 0.8654, 0.982], ["N", 0.1802, 0.5364, 0.6264], ["O", 0.994, 0.0985, 0.7922], ["O", 0.8588, 0.2691, 0.805], ["Ti", 0.5642, 0.8166, 0.847], ["O", 0.6604, 0.055, 0.5503], ["O", 0.0601, 0.3676, 0.7727], ["O", 0.5492, 0.1462, 0.6299], ["O", 0.0488, 0.5449, 0.4724], ["O", 0.6999, 0.2385, 0.8954], ["Ti", 0.0468, 0.2566, 0.8166], ["O", 0.2454, 0.5613, 0.9541], ["O", 0.5285, 0.0537, 0.4756], ["O", 0.6912, 0.2442, 0.4838], ["N", 0.8286, 0.4473, 0.8502], ["Ti", 0.5888, 0.1579, 0.5139], ["O", 0.2561, 0.528, 0.5402], ["O", 0.8713, 0.3885, 0.4535], ["O", 0.96, 0.2711, 0.7153], ["O", 0.0515, 0.0844, 0.8724], ["O", 0.1369, 0.1019, 0.4577], ["Ti", 0.7453, 0.3822, 0.6082], ["Ti", 0.5922, 0.5975, 0.6167], ["B", 0.5535, 0.717, 0.9165], ["O", 0.6451, 0.1746, 0.8004], ["O", 0.3451, 0.799, 0.6823], ["B", 0.0186, 0.3718, 0.7323], ["O", 0.0481, 0.9159, 0.7317], ["O", 0.6104, 0.6088, 0.4492], ["O", 0.7988, 0.6691, 0.492], ["Ti", 0.6343, 0.6013, 0.7677], ["Ti", 0.2426, 0.1803, 0.6831], ["O", 0.0352, 0.4684, 0.7064], ["Ti", 0.9356, 0.2415, 0.6578], ["Ti", 0.3013, 0.1802, 0.7689], ["O", 0.5744, 0.9966, 0.8731], ["O", 0.707, 0.0405, 0.9546], ["O", 0.0176, 0.2099, 0.9563], ["O", 0.9933, 0.9275, 0.4951], ["O", 0.2815, 0.3103, 0.721], ["O", 0.4805, 0.6513, 0.5783], ["O", 0.2103, 0.2129, 0.8126], ["O", 0.2443, 0.2085, 0.9145], ["Ti", 0.5427, 0.1229, 0.6872], ["Ti", 0.0133, 0.9523, 0.8411], ["O", 0.8743, 0.1665, 0.5797], ["O", 0.0181, 0.8311, 0.8783], ["Ti", 0.4707, 0.2667, 0.5921], ["B", 0.804, 0.3804, 0.8129], ["Ti", 0.0017, 0.0643, 0.7317], ["O", 0.4394, 0.2278, 0.5363], ["O", 0.6328, 0.4438, 0.6401], ["Ti", 0.7163, 0.1181, 0.5998], ["N", 0.4161, 0.4171, 0.5823], ["O", 0.4521, 0.4525, 0.4822], ["B", 0.1323, 0.786, 0.8645], ["Ti", 0.1942, 0.8609, 0.7042], ["O", 0.9927, 0.5501, 0.5533], ["O", 0.3871, 0.1063, 0.7011], ["O", 0.2794, 0.8646, 0.7587], ["Ti", 0.0677, 0.4532, 0.5933], ["O", 0.5353, 0.701, 0.9588], ["O", 0.6402, 0.7868, 0.8989], ["N", 0.107, 0.2123, 0.6405], ["O", 0.441, 0.576, 0.6494], ["Ti", 0.1494, 0.5712, 0.6849], ["O", 0.7205, 0.4247, 0.7825], ["O", 0.3392, 0.5221, 0.8077], ["O", 0.7327, 0.5474, 0.5789], ["O", 0.4645, 0.1956, 0.8708], ["N", 0.2899, 0.5665, 0.7193], ["O", 0.1803, 0.9957, 0.9546], ["Ti", 0.8111, 0.0974, 0.7971], ["Ti", 0.0588, 0.0199, 0.6307], ["O", 0.6379, 0.6928, 0.8137], ["Ti", 0.0077, 0.8698, 0.5539], ["O", 0.0361, 0.7101, 0.9592], ["Ti", 0.1437, 0.6238, 0.5116], ["Ti", 0.3528, 0.4496, 0.757], ["O", 0.507, 0.2005, 0.9538], ["Ti", 0.3506, 0.3877, 0.521], ["O", 0.5587, 0.4552, 0.8523], ["O", 0.1937, 0.9947, 0.665], ["Ti", 0.1032, 0.5957, 0.9257], ["Ti", 0.3823, 0.281, 0.9143], ["B", 0.7329, 0.7115, 0.6907], ["O", 0.1636, 0.3202, 0.5752], ["O", 0.1118, 0.7295, 0.6884], ["O", 0.8773, 0.8756, 0.9823], ["N", 0.9351, 0.0667, 0.6704], ["O", 0.2372, 0.6949, 0.4748], ["O", 0.9267, 0.3935, 0.6192], ["Ti", 0.463, 0.8813, 0.7677], ["O", 0.0003, 0.556, 0.8799], ["Ti", 0.5216, 0.0926, 0.8288]]}, "structure_after_r2scan": {"lattice_angstrom": [[11.106, 0.0, 0.0], [0.0, 11.106, 0.0], [0.0, 0.0, 31.48]], "sites_fractional": [["Si", 0.0061, 0.087, 0.4729], ["Ge", 0.2322, 0.2367, 0.4396], ["Si", 0.9812, 0.4823, 0.4379], ["Ge", 0.2696, 0.7832, 0.4276], ["Si", 0.4786, 0.9757, 0.4379], ["Ge", 0.769, 0.29, 0.4338], ["Si", 0.5145, 0.5229, 0.4414], ["Ge", 0.7407, 0.7133, 0.4436], ["Si", 0.1185, 0.3729, 0.3962], ["Ge", 0.381, 0.1262, 0.3965], ["Si", 0.1049, 0.8909, 0.3976], ["Ge", 0.384, 0.6265, 0.393], ["Si", 0.6151, 0.3863, 0.3943], ["Ge", 0.8908, 0.1231, 0.406], ["Si", 0.6289, 0.8695, 0.401], ["Ge", 0.8839, 0.625, 0.3942], ["Si", 0.0011, 0.245, 0.3538], ["Ge", 0.2431, 0.0009, 0.3533], ["Si", 0.0072, 0.7545, 0.3521], ["Ge", 0.2468, 0.4996, 0.353], ["Si", 0.5026, 0.2513, 0.3523], ["Ge", 0.7534, 0.0012, 0.3576], ["Si", 0.5107, 0.7522, 0.3521], ["Ge", 0.7473, 0.5044, 0.3513], ["Si", 0.1223, 0.125, 0.3087], ["Ge", 0.3778, 0.375, 0.3087], ["Si", 0.1223, 0.625, 0.3087], ["Ge", 0.3778, 0.875, 0.3087], ["Si", 0.6223, 0.125, 0.3087], ["Ge", 0.8778, 0.375, 0.3087], ["Si", 0.6223, 0.625, 0.3087], ["Ge", 0.8778, 0.875, 0.3087], ["Si", 0.0027, 0.0, 0.2646], ["Ge", 0.2472, 0.25, 0.2646], ["Si", 0.0027, 0.5, 0.2646], ["Ge", 0.2472, 0.75, 0.2646], ["Si", 0.5027, 0.0, 0.2646], ["Ge", 0.7472, 0.25, 0.2646], ["Si", 0.5027, 0.5, 0.2646], ["Ge", 0.7472, 0.75, 0.2646], ["Si", 0.1223, 0.375, 0.2205], ["Ge", 0.3778, 0.125, 0.2205], ["Si", 0.1223, 0.875, 0.2205], ["Ge", 0.3778, 0.625, 0.2205], ["Si", 0.6223, 0.375, 0.2205], ["Ge", 0.8778, 0.125, 0.2205], ["Si", 0.6223, 0.875, 0.2205], ["Ge", 0.8778, 0.625, 0.2205], ["Si", 0.0027, 0.25, 0.1764], ["Ge", 0.2472, 0.0, 0.1764], ["Si", 0.0027, 0.75, 0.1764], ["Ge", 0.2472, 0.5, 0.1764], ["Si", 0.5027, 0.25, 0.1764], ["Ge", 0.7472, 0.0, 0.1764], ["Si", 0.5027, 0.75, 0.1764], ["Ge", 0.7472, 0.5, 0.1764], ["Si", 0.1223, 0.125, 0.1323], ["Ge", 0.3778, 0.375, 0.1323], ["Si", 0.1223, 0.625, 0.1323], ["Ge", 0.3778, 0.875, 0.1323], ["Si", 0.6223, 0.125, 0.1323], ["Ge", 0.8778, 0.375, 0.1323], ["Si", 0.6223, 0.625, 0.1323], ["Ge", 0.8778, 0.875, 0.1323], ["Si", 0.9989, 0.0053, 0.0899], ["Ge", 0.2417, 0.2508, 0.0869], ["Si", 0.9998, 0.506, 0.0865], ["Ge", 0.2467, 0.7455, 0.0894], ["Si", 0.5011, 0.0038, 0.0881], ["Ge", 0.7503, 0.2449, 0.087], ["Si", 0.5052, 0.5004, 0.0894], ["Ge", 0.7426, 0.7496, 0.0872], ["Si", 0.1182, 0.379, 0.042], ["Ge", 0.3726, 0.1242, 0.043], ["Si", 0.1127, 0.8701, 0.0496], ["Ge", 0.3878, 0.6295, 0.0464], ["Si", 0.6204, 0.3739, 0.0447], ["Ge", 0.904, 0.147, 0.0422], ["Si", 0.6202, 0.8816, 0.0434], ["Ge", 0.8682, 0.6252, 0.0405], ["Si", 0.9977, 0.36, 0.9809], ["Ge", 0.2542, 0.9704, 0.0054], ["Si", 0.9703, 0.7821, 0.0037], ["Ge", 0.2782, 0.4867, 0.0034], ["Si", 0.4787, 0.2705, 0.0025], ["Ge", 0.7767, 0.9966, 0.007], ["Si", 0.4738, 0.7787, 0.0023], ["Ge", 0.7506, 0.4792, 0.9955], ["Ti", 0.7158, 0.4269, 0.8922], ["O", 0.8551, 0.3537, 0.9915], ["O", 0.3816, 0.3655, 0.9797], ["O", 0.2645, 0.3138, 0.4889], ["O", 0.8907, 0.8186, 0.5655], ["Ti", 0.8681, 0.6701, 0.5478], ["N", 0.4118, 0.8453, 0.8245], ["O", 0.1952, 0.7401, 0.8966], ["B", 0.2858, 0.8704, 0.8128], ["N", 0.701, 0.4984, 0.9412], ["B", 0.2387, 0.2819, 0.6096], ["O", 0.0292, 0.4786, 0.9548], ["Ti", 0.444, 0.535, 0.859], ["O", 0.857, 0.0822, 0.7394], ["O", 0.5425, 0.7385, 0.7529], ["O", 0.8649, 0.0051, 0.8286], ["O", 0.2064, 0.1433, 0.7348], ["O", 0.765, 0.679, 0.7331], ["O", 0.8332, 0.8371, 0.6887], ["O", 0.6464, 0.283, 0.7196], ["Ti", 0.377, 0.5949, 0.5938], ["Ti", 0.1249, 0.1359, 0.9264], ["B", 0.9826, 0.1658, 0.5517], ["Ti", 0.6372, 0.1328, 0.918], ["O", 0.3731, 0.8852, 0.4525], ["O", 0.1277, 0.7893, 0.5343], ["O", 0.6043, 0.944, 0.7997], ["O", 0.0771, 0.9025, 0.6111], ["O", 0.6821, 0.3405, 0.5804], ["O", 0.557, 0.5041, 0.7522], ["O", 0.4647, 0.3141, 0.7831], ["O", 0.3637, 0.4334, 0.8925], ["O", 0.7822, 0.0307, 0.6279], ["O", 0.4285, 0.0775, 0.787], ["O", 0.6614, 0.0238, 0.7005], ["Ti", 0.4666, 0.7117, 0.7008], ["O", 0.482, 0.6787, 0.8862], ["O", 0.9674, 0.1886, 0.5094], ["Ti", 0.623, 0.3447, 0.7701], ["O", 0.0569, 0.3814, 0.8644], ["Ti", 0.8217, 0.9995, 0.6836], ["N", 0.1805, 0.8893, 0.8366], ["O", 0.355, 0.2525, 0.6231], ["O", 0.6481, 0.7377, 0.6723], ["O", 0.8066, 0.2866, 0.6483], ["O", 0.0669, 0.0835, 0.5666], ["B", 0.9798, 0.4812, 0.8692], ["O", 0.3703, 0.8713, 0.9858], ["N", 0.2167, 0.5639, 0.6286], ["O", 0.0241, 0.1295, 0.7914], ["O", 0.8902, 0.2975, 0.8085], ["Ti", 0.5727, 0.8376, 0.8504], ["O", 0.6833, 0.1012, 0.5529], ["O", 0.0913, 0.3898, 0.7763], ["O", 0.5891, 0.1891, 0.6308], ["O", 0.0487, 0.5506, 0.4765], ["O", 0.7231, 0.2552, 0.8993], ["Ti", 0.0786, 0.2808, 0.8213], ["O", 0.2517, 0.5649, 0.9562], ["O", 0.5337, 0.0381, 0.4805], ["O", 0.6854, 0.2512, 0.4807], ["N", 0.8545, 0.4678, 0.8564], ["Ti", 0.5915, 0.1605, 0.5113], ["O", 0.2636, 0.5522, 0.5442], ["O", 0.8716, 0.3987, 0.4557], ["O", 0.0113, 0.3021, 0.7139], ["O", 0.067, 0.1302, 0.8703], ["O", 0.1442, 0.1131, 0.459], ["Ti", 0.778, 0.4294, 0.6159], ["Ti", 0.6177, 0.6434, 0.6214], ["B", 0.5441, 0.7297, 0.9201], ["O", 0.6767, 0.1961, 0.8021], ["O", 0.4072, 0.8616, 0.7044], ["B", 0.0645, 0.4006, 0.7348], ["O", 0.0747, 0.9461, 0.7312], ["O", 0.6197, 0.6132, 0.4563], ["O", 0.8105, 0.6969, 0.4956], ["Ti", 0.667, 0.6252, 0.7754], ["Ti", 0.2801, 0.2048, 0.6831], ["O", 0.0874, 0.5031, 0.7121], ["Ti", 0.9773, 0.2753, 0.6557], ["Ti", 0.3299, 0.2086, 0.771], ["O", 0.6057, 0.0168, 0.8723], ["O", 0.7164, 0.0534, 0.9571], ["O", 0.0327, 0.2351, 0.9558], ["O", 0.9865, 0.9614, 0.4976], ["O", 0.3112, 0.3383, 0.7237], ["O", 0.5185, 0.6822, 0.5777], ["O", 0.2426, 0.2394, 0.8159], ["O", 0.2659, 0.2122, 0.9179], ["Ti", 0.5825, 0.1579, 0.6878], ["Ti", 0.0298, 0.987, 0.8442], ["O", 0.9101, 0.217, 0.5819], ["O", 0.0324, 0.8871, 0.8885], ["Ti", 0.5089, 0.3035, 0.5922], ["B", 0.8347, 0.407, 0.8175], ["Ti", 0.0346, 0.1011, 0.7303], ["O", 0.4656, 0.2534, 0.5385], ["O", 0.6621, 0.4941, 0.6469], ["Ti", 0.7514, 0.1666, 0.6001], ["N", 0.442, 0.4496, 0.5832], ["O", 0.4503, 0.4684, 0.4842], ["B", 0.144, 0.8304, 0.876], ["Ti", 0.224, 0.9035, 0.7103], ["O", 0.0167, 0.5859, 0.5578], ["O", 0.4283, 0.1414, 0.7019], ["O", 0.285, 0.8897, 0.7682], ["Ti", 0.109, 0.4859, 0.5934], ["O", 0.522, 0.7029, 0.9613], ["O", 0.6202, 0.8177, 0.907], ["N", 0.1487, 0.2408, 0.639], ["O", 0.4601, 0.6266, 0.6478], ["Ti", 0.1966, 0.6042, 0.6872], ["O", 0.7538, 0.4541, 0.7874], ["O", 0.3637, 0.5361, 0.8076], ["O", 0.7661, 0.5972, 0.5877], ["O", 0.4869, 0.206, 0.8721], ["N", 0.3414, 0.6002, 0.7186], ["O", 0.1768, 0.0125, 0.9578], ["Ti", 0.8441, 0.1302, 0.7947], ["Ti", 0.0995, 0.0504, 0.6298], ["O", 0.6578, 0.7109, 0.8227], ["Ti", 0.0288, 0.903, 0.5528], ["O", 0.0427, 0.7275, 0.9644], ["Ti", 0.1505, 0.6394, 0.511], ["Ti", 0.388, 0.4753, 0.7554], ["O", 0.5213, 0.2137, 0.9553], ["Ti", 0.3537, 0.4009, 0.5242], ["O", 0.5845, 0.4593, 0.8531], ["O", 0.2342, 0.0262, 0.6662], ["Ti", 0.1142, 0.619, 0.9303], ["Ti", 0.4012, 0.2898, 0.9145], ["B", 0.7502, 0.7516, 0.6983], ["O", 0.2096, 0.3478, 0.5744], ["O", 0.1727, 0.7671, 0.6877], ["O", 0.8743, 0.8809, 0.9871], ["N", 0.9762, 0.0978, 0.6689], ["O", 0.2514, 0.6881, 0.4726], ["O", 0.971, 0.4315, 0.6227], ["Ti", 0.4673, 0.8975, 0.7697], ["O", 0.026, 0.5861, 0.8808], ["Ti", 0.5505, 0.1098, 0.8276]]}, "definitions": "The barrier for holes is the channel's valence edge less the insulator's, and that for electrons is the insulator's conduction edge less the channel's. By our own rule, the glass's valence edge passes over one filled level for every 20 anions, which in oxides usually puts it 0.2 to 0.7 eV under the highest, and with nitrogen can put it further. Its conduction edge passes over up to as many empty levels that are spread over fewer than ten atoms.", "notes_on_the_results": {"why_null": "Most of this design's stacks have no gap, so charge can cross their interfaces and pin the line-up. The mean barriers are left null, as are those of each stack with no gap."}, "run_times": ["r²SCAN and HSE06 on the channel's crystal in our DFT code (8 atoms): 40 s on 16 vCPUs (AMD EPYC).", "melt, quench and vibrations of the glass with PET-MAD, 6 runs (112 atoms): 1,031 to 2,638 s each on 4 vCPUs (AMD EPYC, Intel Xeon).", "r²SCAN relaxation of the glass in our DFT code, 6 runs (112 atoms): 287 to 1,018 s each on 16 vCPUs (AMD EPYC, Intel Xeon).", "levels of the glass in our DFT code, once with HSE06 and twice with dielectric-dependent PBE0, 6 runs (112 atoms): 287 to 1,979 s each on 16 vCPUs (AMD EPYC, Intel Xeon).", "melt and quench of the insulator on the channel with PET-MAD, 10 runs (230 atoms): 564 to 1,484 s each on 16 vCPUs (AMD EPYC, Intel Xeon).", "r²SCAN relaxation of the stack in our DFT code, 10 runs (230 atoms): 189 to 808 s each on 16 vCPUs (AMD EPYC, Intel Xeon)."]}